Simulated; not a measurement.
{"formula": "C32H36N8O2Tl2", "space_group": "P-1", "property": "electric field gradients and quadrupole couplings", "method": {"name": "r²SCAN+rVV10", "program": "dft", "known_error": "In our tests on 74 crystals, 83 quadrupole couplings of various elements lay typically 10% from the measured ones, and within 25% four times in five, though small ones can be far off."}, "notes": ["The gradients are for atoms at rest. Vzz is the tensor's principal value of largest size. A coupling is the size of eQVzz/h, for the isotope's tabulated quadrupole moment Q (Stone, IAEA, INDC(NDS)-0833, 2021). A site's number counts its element's sites in the structure's order.", "Spin–orbit coupling is left out, which can move the gradients at and beside Tl. In our tests it moved some heavy elements' by next to nothing, and Bi's in Bi₂Se₃ by over half.", "We haven't compared a gradient at Tl with measurement, so the known error doesn't cover it.", "Our tests had no ²H, and no ¹⁴N in a molecule. Where water or a CH₃, NH₃ or NH₄ group turns, a measured coupling is an average, and can be far smaller.", "The remaining notes are on the crystal's structure and ground state.", "The gap in r²SCAN+rVV10 is typically 20 to 30% too narrow, by our tests."], "caution": "Some of these results are doubtful; see the notes after them.", "values": {"sites": {"Tl": {"Vzz_1e21_V_per_m2": -118, "asymmetry": 0.09}, "C1": {"Vzz_1e21_V_per_m2": 3.09, "asymmetry": 0.08}, "C2": {"Vzz_1e21_V_per_m2": 3.08, "asymmetry": 0.04}, "C3": {"Vzz_1e21_V_per_m2": 3.21, "asymmetry": 0.1}, "C4": {"Vzz_1e21_V_per_m2": 3.96, "asymmetry": 0.04}, "C5": {"Vzz_1e21_V_per_m2": 2.27, "asymmetry": 0.92}, "C6": {"Vzz_1e21_V_per_m2": 2.95, "asymmetry": 0.17}, "C7": {"Vzz_1e21_V_per_m2": 3.07, "asymmetry": 0.01}, "C8": {"Vzz_1e21_V_per_m2": 3.16, "asymmetry": 0.09}, "C9": {"Vzz_1e21_V_per_m2": 2.98, "asymmetry": 0.13}, "C10": {"Vzz_1e21_V_per_m2": 2.41, "asymmetry": 0.78}, "C11": {"Vzz_1e21_V_per_m2": -1.99, "asymmetry": 0.89}, "C12": {"Vzz_1e21_V_per_m2": 2.9, "asymmetry": 0.2}, "C13": {"Vzz_1e21_V_per_m2": 2.86, "asymmetry": 0.1}, "C14": {"Vzz_1e21_V_per_m2": 0.96, "asymmetry": 0.76}, "C15": {"Vzz_1e21_V_per_m2": 2.92, "asymmetry": 0.11}, "C16": {"Vzz_1e21_V_per_m2": 0.8, "asymmetry": 0.93}, "O": {"Vzz_1e21_V_per_m2": 15.6, "asymmetry": 0.99, "isotope": "17O", "quadrupole_coupling_size_MHz": 9.66, "highest_NQR_line_MHz": 2.56}, "N1": {"Vzz_1e21_V_per_m2": -8.63, "asymmetry": 0.5, "Vzz_axis": "at 53° to its shortest bond (to N)", "isotope": "14N", "quadrupole_coupling_size_MHz": 4.27, "highest_NQR_line_MHz": 3.74}, "N2": {"Vzz_1e21_V_per_m2": -7.38, "asymmetry": 0.58, "Vzz_axis": "at 41° to its shortest bond (to C)", "isotope": "14N", "quadrupole_coupling_size_MHz": 3.65, "highest_NQR_line_MHz": 3.27}, "N3": {"Vzz_1e21_V_per_m2": -7.54, "asymmetry": 0.76, "Vzz_axis": "at 52° to its shortest bond (to N)", "isotope": "14N", "quadrupole_coupling_size_MHz": 3.72, "highest_NQR_line_MHz": 3.5}, "N4": {"Vzz_1e21_V_per_m2": -6.72, "asymmetry": 0.75, "Vzz_axis": "at 39° to its shortest bond (to C)", "isotope": "14N", "quadrupole_coupling_size_MHz": 3.32, "highest_NQR_line_MHz": 3.11}, "H1": {"Vzz_1e21_V_per_m2": 2.87, "asymmetry": 0.07, "isotope": "2H", "quadrupole_coupling_size_MHz": 0.198, "highest_NQR_line_MHz": 0.152}, "H2": {"Vzz_1e21_V_per_m2": 2.71, "asymmetry": 0.09, "isotope": "2H", "quadrupole_coupling_size_MHz": 0.187, "highest_NQR_line_MHz": 0.144}, "H3": {"Vzz_1e21_V_per_m2": 2.96, "asymmetry": 0.19, "isotope": "2H", "quadrupole_coupling_size_MHz": 0.205, "highest_NQR_line_MHz": 0.163}, "H4": {"Vzz_1e21_V_per_m2": 2.87, "asymmetry": 0.05, "isotope": "2H", "quadrupole_coupling_size_MHz": 0.198, "highest_NQR_line_MHz": 0.151}, "H5": {"Vzz_1e21_V_per_m2": 2.85, "asymmetry": 0.04, "isotope": "2H", "quadrupole_coupling_size_MHz": 0.197, "highest_NQR_line_MHz": 0.15}, "H6": {"Vzz_1e21_V_per_m2": 2.74, "asymmetry": 0.08, "isotope": "2H", "quadrupole_coupling_size_MHz": 0.19, "highest_NQR_line_MHz": 0.146}, "H7": {"Vzz_1e21_V_per_m2": 2.7, "asymmetry": 0.07, "isotope": "2H", "quadrupole_coupling_size_MHz": 0.187, "highest_NQR_line_MHz": 0.143}, "H8": {"Vzz_1e21_V_per_m2": 2.87, "asymmetry": 0.07, "isotope": "2H", "quadrupole_coupling_size_MHz": 0.198, "highest_NQR_line_MHz": 0.152}, "H9": {"Vzz_1e21_V_per_m2": 2.86, "asymmetry": 0.06, "isotope": "2H", "quadrupole_coupling_size_MHz": 0.198, "highest_NQR_line_MHz": 0.151}, "H10": {"Vzz_1e21_V_per_m2": 2.89, "asymmetry": 0.06, "isotope": "2H", "quadrupole_coupling_size_MHz": 0.2, "highest_NQR_line_MHz": 0.153}, "H11": {"Vzz_1e21_V_per_m2": 2.82, "asymmetry": 0.07, "isotope": "2H", "quadrupole_coupling_size_MHz": 0.195, "highest_NQR_line_MHz": 0.149}, "H12": {"Vzz_1e21_V_per_m2": 2.74, "asymmetry": 0.04, "isotope": "2H", "quadrupole_coupling_size_MHz": 0.189, "highest_NQR_line_MHz": 0.144}, "H13": {"Vzz_1e21_V_per_m2": 2.72, "asymmetry": 0.03, "isotope": "2H", "quadrupole_coupling_size_MHz": 0.188, "highest_NQR_line_MHz": 0.142}, "H14": {"Vzz_1e21_V_per_m2": 2.86, "asymmetry": 0.06, "isotope": "2H", "quadrupole_coupling_size_MHz": 0.198, "highest_NQR_line_MHz": 0.151}, "H15": {"Vzz_1e21_V_per_m2": 2.68, "asymmetry": 0.03, "isotope": "2H", "quadrupole_coupling_size_MHz": 0.185, "highest_NQR_line_MHz": 0.14}, "H16": {"Vzz_1e21_V_per_m2": 2.87, "asymmetry": 0.07, "isotope": "2H", "quadrupole_coupling_size_MHz": 0.198, "highest_NQR_line_MHz": 0.152}, "H17": {"Vzz_1e21_V_per_m2": 2.85, "asymmetry": 0.06, "isotope": "2H", "quadrupole_coupling_size_MHz": 0.197, "highest_NQR_line_MHz": 0.151}, "H18": {"Vzz_1e21_V_per_m2": 2.68, "asymmetry": 0.03, "isotope": "2H", "quadrupole_coupling_size_MHz": 0.185, "highest_NQR_line_MHz": 0.14}}}, "structure": {"cell": {"a": 7.513, "b": 9.593, "c": 11.273, "alpha": 108.42, "beta": 97.54, "gamma": 91.74}, "sites": [["Tl", "2i", 0.2405, 0.0822, 0.4046], ["C", "2i", 0.0016, 0.8092, 0.0178], ["C", "2i", 0.0414, 0.9242, 0.1318], ["C", "2i", 0.0853, 0.6786, 0.0008], ["C", "2i", 0.1025, 0.461, 0.3537], ["C", "2i", 0.1656, 0.9089, 0.2292], ["C", "2i", 0.2079, 0.6627, 0.0986], ["C", "2i", 0.2328, 0.2484, 0.6855], ["C", "2i", 0.2491, 0.7776, 0.2125], ["C", "2i", 0.281, 0.3591, 0.8012], ["C", "2i", 0.3016, 0.2572, 0.5791], ["C", "2i", 0.3518, 0.8633, 0.709], ["C", "2i", 0.3961, 0.4794, 0.8101], ["C", "2i", 0.4179, 0.377, 0.5884], ["C", "2i", 0.4452, 0.8579, 0.8317], ["C", "2i", 0.4643, 0.4887, 0.7037], ["C", "2i", 0.4581, 0.0064, 0.937], ["O", "2i", 0.1264, 0.3083, 0.296], ["N", "2i", 0.1431, 0.8598, 0.5596], ["N", "2i", 0.1748, 0.8337, 0.6699], ["N", "2i", 0.2953, 0.9019, 0.5323], ["N", "2i", 0.429, 0.9062, 0.6247], ["H", "2i", 0.0265, 0.9754, 0.8556], ["H", "2i", 0.04, 0.521, 0.643], ["H", "2i", 0.0121, 0.2549, 0.2968], ["H", "2i", 0.0539, 0.5894, 0.9119], ["H", "2i", 0.0952, 0.1799, 0.0584], ["H", "2i", 0.1537, 0.5246, 0.2987], ["H", "2i", 0.1753, 0.5024, 0.4504], ["H", "2i", 0.1416, 0.156, 0.6798], ["H", "2i", 0.2274, 0.3504, 0.8836], ["H", "2i", 0.2723, 0.5606, 0.087], ["H", "2i", 0.346, 0.7637, 0.2874], ["H", "2i", 0.3234, 0.0457, 0.9442], ["H", "2i", 0.3703, 0.776, 0.8585], ["H", "2i", 0.4334, 0.5656, 0.9004], ["H", "2i", 0.4193, 0.1782, 0.1793], ["H", "2i", 0.4752, 0.3831, 0.5064], ["H", "2i", 0.4438, 0.4188, 0.2894], ["H", "2i", 0.4621, 0.9118, 0.0874]], "relaxed_in": "r²SCAN+rVV10", "starting_structure": "a measured one from the Crystallography Open Database"}, "ground_state": {"method": "r²SCAN+rVV10", "program": "dft", "energy_above_hull_meV_per_atom": 246, "magnetic_order": "none"}, "notes_on_the_results": {"notes": ["By Löwdin's projections, N1's p orbital along the axis of Vzz holds 1.46 electrons, and the two across it 1.07 each on average; N2's p orbital along the axis of Vzz holds 1.50 electrons, and the two across it 1.15 each on average; N3's p orbital along the axis of Vzz holds 1.43 electrons, and the two across it 1.10 each on average. These counts move charge from anions to cations, so they compare only between sites with like neighbours, and to about 0.03 electron. In our tests such counts followed large changes of a gradient, but not always those of about 10%.", "Where the asymmetry is near 1, Vzz's sign and axis say little."]}, "run_times": {"this_property": ["r²SCAN+rVV10 single point with electric field gradients (80 atoms, 54 k-points): 32 s on 16 vCPUs (AMD EPYC).", "r²SCAN+rVV10 single point (80 atoms, 54 k-points): 52 s on 16 vCPUs (AMD EPYC).", "Together these used 22 vCPU-minutes."]}}